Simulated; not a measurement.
{"formula": "C15H9Br2NO3", "space_group": "P-1", "property": "effective masses", "method": {"name": "r²SCAN+rVV10 without spin–orbit coupling or phonons, as the bare bands' conductivity masses, averaged over each edge's carriers at 300 K", "program": "The DFT code and BoltzTraP2 26.3.1"}, "notes": ["A carrier's mass is the harmonic mean over directions.", "The distance to the next band is the least at one k-point, among the states within 0.1 eV of the edge.", "A density-of-states mass gives the effective density of states at 300 K, and can lie under the conductivity mass where a band isn't parabolic.", "Values are capped at 50 mₑ. A heavier mass is only rough, and the interpolation's noise can make it far too light.", "Coordinates of k are in the reciprocal axes of the conventional cell."], "caution": "The crystal's structure or ground state is in some doubt; see the notes after the results.", "structure": {"cell": {"a": 8.132, "b": 8.629, "c": 10.627, "alpha": 75.15, "beta": 74.41, "gamma": 79.55}, "sites": [["C", "2i", 0.0185, 0.2431, 0.1064], ["C", "2i", 0.0427, 0.327, 0.8312], ["C", "2i", 0.088, 0.7604, 0.0847], ["C", "2i", 0.1, 0.8012, 0.9477], ["C", "2i", 0.1412, 0.2074, 0.2985], ["C", "2i", 0.1495, 0.3323, 0.019], ["C", "2i", 0.1608, 0.375, 0.8809], ["C", "2i", 0.2262, 0.9541, 0.4586], ["C", "2i", 0.2341, 0.0392, 0.327], ["C", "2i", 0.2584, 0.3268, 0.2084], ["C", "2i", 0.2653, 0.3818, 0.0772], ["C", "2i", 0.3123, 0.799, 0.4847], ["C", "2i", 0.3297, 0.9681, 0.2216], ["C", "2i", 0.4062, 0.7278, 0.3795], ["C", "2i", 0.4146, 0.8127, 0.2479], ["H", "2i", 0.0794, 0.2445, 0.3926], ["H", "2i", 0.1793, 0.7971, 0.1256], ["H", "2i", 0.1546, 0.0104, 0.5407], ["H", "2i", 0.2616, 0.4447, 0.8157], ["H", "2i", 0.3072, 0.7346, 0.5873], ["H", "2i", 0.3392, 0.0341, 0.1186], ["H", "2i", 0.3575, 0.4627, 0.0151], ["H", "2i", 0.4733, 0.6069, 0.3995], ["H", "2i", 0.4877, 0.7578, 0.1657], ["O", "2i", 0.0025, 0.7915, 0.7602], ["O", "2i", 0.3606, 0.3227, 0.3885], ["O", "2i", 0.4819, 0.4643, 0.196], ["N", "2i", 0.374, 0.3749, 0.2677], ["Br", "2i", 0.0595, 0.3789, 0.6444], ["Br", "2i", 0.2795, 0.9186, 0.835]], "relaxed_in": "r²SCAN+rVV10", "starting_structure": "a measured one from the Crystallography Open Database"}, "values": {"electron_mass_mₑ": 9.2, "electron_masses_by_direction_mₑ": {"at 6° from [110]": 5.0, "at 10° from [1−10]": 8.8, "at 2° from the normal to the ab plane": "over 50"}, "electron_density_of_states_mass_mₑ": 6.6, "effective_density_of_conduction_states_at_300_K_per_cm3": 4.3e+20, "conduction_bottom_at": "zone-boundary point k = (0.5, 0.5, 0.5)", "distance_to_the_next_conduction_band_eV": 0.1, "hole_mass_mₑ": 8.1, "hole_masses_by_direction_mₑ": {"at 19° from c": 5.5, "at 20° from [11−1]": 9.5, "at 19° from [1−10]": 12}, "hole_density_of_states_mass_mₑ": 8.6, "effective_density_of_valence_states_at_300_K_per_cm3": 6.4e+20, "valence_top_at": "near k = (0.05, 0.4, 0.15)", "distance_to_the_next_valence_band_eV": 0.0}, "ground_state": {"method": "r²SCAN+rVV10", "program": "dft", "energy_above_hull_meV_per_atom": 410, "magnetic_order": "none"}, "notes_on_the_results": {"notes": ["Electrons, whose edge lies at the zone-boundary point k = (0.5, 0.5, 0.5): 5.02 mₑ at 6° from [110], 8.79 at 10° from [1−10] and 73 at 2° from the normal to the ab plane, with a harmonic mean of 9.19. Their density-of-states mass, with all bands and valleys, is 6.61 mₑ. At the edge's own wavevector, the next band lies 0.29 eV higher. Among the states within 0.1 eV of the edge, that vertical distance falls to about 0.10 eV.", "The remaining notes are on the crystal's structure and ground state.", "Its volume ends 5% smaller than in the measured structure from which it began. The calculation leaves out thermal and zero-point expansion.", "In our tests on crystals of molecules, so narrow a gap in r²SCAN+rVV10 was typically 25 to 40% narrower than HSE06's, which may itself be too narrow."], "on_the_method": {"known_error": "We have no test on crystals of molecules or on bands as narrow as its electrons' and holes', whose masses depend strongly on the functional, and whose real carriers often hop as small polarons."}}, "run_times": {"this_property": ["r²SCAN+rVV10 single point with band energies, 6 runs (60 atoms, 18 k-points): from 6 s (bands at 1 k-point) to 65 s (bands at 320 k-points) on 16 vCPUs, summing to 4.0 min.", "BoltzTraP2, band interpolation and Boltzmann transport (60 atoms, 5 bands, 356 irreducible k-points): 3 s on 4 vCPUs (AMD EPYC).", "Together these used 65 vCPU-minutes."]}}